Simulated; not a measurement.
{"material": "amorphous Sn₀.₆Sr₀.₄O₁.₆ on 4H-SiC", "family": "amorphous insulators on GaN and silicon carbide", "design": {"channel": "4H-SiC", "host": "Sn", "guest": "Sr", "share": 0.4, "nitrogen": 0}, "what": "one periodic stack of amorphous Sn₀.₆Sr₀.₄O₁.₆ and 4H-SiC(0001), with two interfaces", "formula": "Sn23Sr15C120H24O73Si120", "method": "Quenched from the melt with the learned potential PET-MAD, and partly relaxed in r²SCAN with the channel's inner planes held. The barriers use this stack's line-up, HSE06 edges for the channel, and dielectric-dependent PBE0 edges for the vibrating glass. The channel is two mirrored halves, whose backs are capped with hydrogen and face each other across a gap.", "check_against_measurements": {"summary": "Barriers for holes were compared with 18 photoemission values from three groups, mostly of simple oxides on GaN. A change of insulator within one group's values was 0.63 eV off, against 1.03 eV for predicting no change, but among the metal oxides alone it was hardly better than predicting no change. Barriers for electrons failed the same check (1.6 eV off, no better than no change), and oxynitrides, the interface's own dipole and the other properties are unchecked.", "properties": {"barrier for holes": {"bar": "missed, with an error in a change of 0.63 eV, where 0.5 was allowed and predicting no change gives 1.03", "least_change_taken_as_resolved": "0.65 eV"}}, "failed": {"barrier for electrons": "an error in a change of 1.63 eV, against a bar of 0.50 and 1.60 for predicting no change"}}, "known_limit": "Against 12 measured cases on GaN and SiC, ten of this method's conduction edges were within about 0.8 eV, as often high as low. MgO's was about 3 eV too low, and that of an oxide of Al and Ti 1.5 eV too high. So a change in the barrier for electrons between insulators was no better than predicting none.", "caveats": ["By our own rule, a cell is partly crystallised if its cations' strongest Bragg peak is over half a perfect crystal's. Glassy ones have 0.15 to 0.4 of it, and some lie between.", "The hybrid's gaps of these glasses can miss those of real films by about 2 eV either way. Silica's is 9.9 eV against a measured 8.9 (Afanas'ev and Stesmans, 2000), and MgO's barriers on GaN are 2.3 eV for holes and 0.1 for electrons, against a measured 1.2 and 2.8 (Supardan and colleagues, 2019)."], "quench_ps": 13.8, "partly_crystallised": false, "strongest_bragg_peak_of_the_cations": 0.215, "barriers_ev": {"electrons": -1.752, "holes": 2.772}, "r2scan_gap_at_one_k_point_ev": 0.442, "largest_force_left_ev_angstrom": 0.089, "structure_from_learned_potential": {"lattice_angstrom": [[9.228, 5.328, 0.0], [-9.228, 5.328, 0.0], [0.0, 0.0, 46.834]], "sites_fractional": [["Si", 0.9938, 0.497, 0.5851], ["Si", 0.164, 0.8307, 0.5893], ["Si", 0.9978, 0.0026, 0.5869], ["Si", 0.1634, 0.3318, 0.5839], ["Si", 0.3306, 0.6646, 0.5856], ["Si", 0.3306, 0.1659, 0.5843], ["Si", 0.4968, 0.4984, 0.5829], ["Si", 0.6636, 0.8329, 0.585], ["Si", 0.4993, 0.999, 0.5859], ["Si", 0.6652, 0.3339, 0.5846], ["Si", 0.83, 0.6646, 0.5852], ["Si", 0.8282, 0.165, 0.5852], ["C", 0.1649, 0.6663, 0.5727], ["C", 0.3311, 0.9979, 0.573], ["C", 0.164, 0.1656, 0.5713], ["C", 0.33, 0.4985, 0.5711], ["C", 0.4974, 0.8321, 0.5718], ["C", 0.4975, 0.3323, 0.5709], ["C", 0.6637, 0.6666, 0.5714], ["C", 0.8305, 0.9989, 0.572], ["C", 0.664, 0.1661, 0.5718], ["C", 0.8294, 0.4998, 0.5708], ["C", 0.9989, 0.8343, 0.5736], ["C", 0.9965, 0.3297, 0.5715], ["Si", 0.1665, 0.6674, 0.5323], ["Si", 0.3325, 0.9989, 0.5322], ["Si", 0.1658, 0.166, 0.5313], ["Si", 0.3324, 0.4998, 0.531], ["Si", 0.4993, 0.8332, 0.5316], ["Si", 0.4997, 0.3331, 0.531], ["Si", 0.6665, 0.667, 0.5312], ["Si", 0.833, 0.9997, 0.5317], ["Si", 0.6663, 0.1665, 0.5315], ["Si", 0.8328, 0.5002, 0.5313], ["Si", 0.0004, 0.8337, 0.5326], ["Si", 0.9992, 0.3325, 0.5314], ["C", 0.1667, 0.5, 0.518], ["C", 0.3333, 0.8333, 0.518], ["C", 0.1667, 1.0, 0.518], ["C", 0.3333, 0.3333, 0.518], ["C", 0.5, 0.6667, 0.518], ["C", 0.5, 0.1667, 0.518], ["C", 0.6667, 0.5, 0.518], ["C", 0.8333, 0.8333, 0.518], ["C", 0.6667, 1.0, 0.518], ["C", 0.8333, 0.3333, 0.518], ["C", 0.0, 0.6667, 0.518], ["C", 0.0, 0.1667, 0.518], ["Si", 0.1667, 0.5, 0.4776], ["Si", 0.3333, 0.8333, 0.4776], ["Si", 0.1667, 1.0, 0.4776], ["Si", 0.3333, 0.3333, 0.4776], ["Si", 0.5, 0.6667, 0.4776], ["Si", 0.5, 0.1667, 0.4776], ["Si", 0.6667, 0.5, 0.4776], ["Si", 0.8333, 0.8333, 0.4776], ["Si", 0.6667, 1.0, 0.4776], ["Si", 0.8333, 0.3333, 0.4776], ["Si", 0.0, 0.6667, 0.4776], ["Si", 0.0, 0.1667, 0.4776], ["C", 0.1667, 0.6667, 0.4641], ["C", 0.3333, 0.0, 0.4641], ["C", 0.1667, 0.1667, 0.4641], ["C", 0.3333, 0.5, 0.4641], ["C", 0.5, 0.8333, 0.4641], ["C", 0.5, 0.3333, 0.4641], ["C", 0.6667, 0.6667, 0.4641], ["C", 0.8333, 0.0, 0.4641], ["C", 0.6667, 0.1667, 0.4641], ["C", 0.8333, 0.5, 0.4641], ["C", 0.0, 0.8333, 0.4641], ["C", 0.0, 0.3333, 0.4641], ["Si", 0.1667, 0.6667, 0.4238], ["Si", 0.3333, 0.0, 0.4238], ["Si", 0.1667, 0.1667, 0.4238], ["Si", 0.3333, 0.5, 0.4238], ["Si", 0.5, 0.8333, 0.4238], ["Si", 0.5, 0.3333, 0.4238], ["Si", 0.6667, 0.6667, 0.4238], ["Si", 0.8333, 0.0, 0.4238], ["Si", 0.6667, 0.1667, 0.4238], ["Si", 0.8333, 0.5, 0.4238], ["Si", 0.0, 0.8333, 0.4238], ["Si", 0.0, 0.3333, 0.4238], ["C", 1.0, 0.5, 0.4105], ["C", 0.1667, 0.8333, 0.4105], ["C", 0.0, 0.0, 0.4105], ["C", 0.1667, 0.3333, 0.4105], ["C", 0.3333, 0.6667, 0.4105], ["C", 0.3333, 0.1667, 0.4105], ["C", 0.5, 0.5, 0.4105], ["C", 0.6667, 0.8333, 0.4105], ["C", 0.5, 1.0, 0.4105], ["C", 0.6667, 0.3333, 0.4105], ["C", 0.8333, 0.6667, 0.4105], ["C", 0.8333, 0.1667, 0.4105], ["Si", 1.0, 0.5, 0.3701], ["Si", 0.1667, 0.8333, 0.3701], ["Si", 0.0, 0.0, 0.3701], ["Si", 0.1667, 0.3333, 0.3701], ["Si", 0.3333, 0.6667, 0.3701], ["Si", 0.3333, 0.1667, 0.3701], ["Si", 0.5, 0.5, 0.3701], ["Si", 0.6667, 0.8333, 0.3701], ["Si", 0.5, 1.0, 0.3701], ["Si", 0.6667, 0.3333, 0.3701], ["Si", 0.8333, 0.6667, 0.3701], ["Si", 0.8333, 0.1667, 0.3701], ["C", 0.1667, 0.6667, 0.3566], ["C", 0.3333, 0.0, 0.3566], ["C", 0.1667, 0.1667, 0.3566], ["C", 0.3333, 0.5, 0.3566], ["C", 0.5, 0.8333, 0.3566], ["C", 0.5, 0.3333, 0.3566], ["C", 0.6667, 0.6667, 0.3566], ["C", 0.8333, 0.0, 0.3566], ["C", 0.6667, 0.1667, 0.3566], ["C", 0.8333, 0.5, 0.3566], ["C", 0.0, 0.8333, 0.3566], ["C", 0.0, 0.3333, 0.3566], ["H", 0.1667, 0.6667, 0.3338], ["H", 0.3333, 0.0, 0.3338], ["H", 0.1667, 0.1667, 0.3338], ["H", 0.3333, 0.5, 0.3338], ["H", 0.5, 0.8333, 0.3338], ["H", 0.5, 0.3333, 0.3338], ["H", 0.6667, 0.6667, 0.3338], ["H", 0.8333, 0.0, 0.3338], ["H", 0.6667, 0.1667, 0.3338], ["H", 0.8333, 0.5, 0.3338], ["H", 0.0, 0.8333, 0.3338], ["H", 0.0, 0.3333, 0.3338], ["Si", 0.0044, 0.5032, 0.0002], ["Si", 0.173, 0.8368, 0.9965], ["Si", 0.0028, 0.0018, 0.0074], ["Si", 0.1675, 0.3353, 0.9988], ["Si", 0.3348, 0.6665, 0.9986], ["Si", 0.3441, 0.1736, 0.9989], ["Si", 0.5028, 0.5026, 0.9996], ["Si", 0.6635, 0.8301, 0.9981], ["Si", 0.5044, 0.0028, 0.9991], ["Si", 0.6704, 0.3378, 0.0006], ["Si", 0.8343, 0.672, 0.9986], ["Si", 0.8374, 0.1725, 0.0002], ["C", 0.1693, 0.6708, 0.0131], ["C", 0.3369, 0.0032, 0.0123], ["C", 0.1715, 0.1694, 0.0128], ["C", 0.3341, 0.4986, 0.0131], ["C", 0.503, 0.8359, 0.013], ["C", 0.5045, 0.3375, 0.0141], ["C", 0.6689, 0.6698, 0.0133], ["C", 0.8334, 0.001, 0.0123], ["C", 0.6704, 0.1699, 0.0135], ["C", 0.8366, 0.5059, 0.0129], ["C", 0.0039, 0.8349, 0.0129], ["C", 0.0029, 0.335, 0.0139], ["Si", 0.1677, 0.668, 0.053], ["Si", 0.3341, 1.0, 0.0528], ["Si", 0.1685, 0.168, 0.0541], ["Si", 0.3332, 0.5, 0.0531], ["Si", 0.5, 0.8333, 0.0531], ["Si", 0.5009, 0.334, 0.0538], ["Si", 0.6664, 0.6668, 0.0533], ["Si", 0.8321, 0.9998, 0.054], ["Si", 0.667, 0.1673, 0.0536], ["Si", 0.8336, 0.5012, 0.0533], ["Si", 0.0009, 0.8325, 0.0539], ["Si", 0.0008, 0.3344, 0.0537], ["C", 0.1667, 0.5, 0.0671], ["C", 0.3333, 0.8333, 0.0671], ["C", 0.1667, 1.0, 0.0671], ["C", 0.3333, 0.3333, 0.0671], ["C", 0.5, 0.6667, 0.0671], ["C", 0.5, 0.1667, 0.0671], ["C", 0.6667, 0.5, 0.0671], ["C", 0.8333, 0.8333, 0.0671], ["C", 0.6667, 1.0, 0.0671], ["C", 0.8333, 0.3333, 0.0671], ["C", 0.0, 0.6667, 0.0671], ["C", 0.0, 0.1667, 0.0671], ["Si", 0.1667, 0.5, 0.1075], ["Si", 0.3333, 0.8333, 0.1075], ["Si", 0.1667, 1.0, 0.1075], ["Si", 0.3333, 0.3333, 0.1075], ["Si", 0.5, 0.6667, 0.1075], ["Si", 0.5, 0.1667, 0.1075], ["Si", 0.6667, 0.5, 0.1075], ["Si", 0.8333, 0.8333, 0.1075], ["Si", 0.6667, 1.0, 0.1075], ["Si", 0.8333, 0.3333, 0.1075], ["Si", 0.0, 0.6667, 0.1075], ["Si", 0.0, 0.1667, 0.1075], ["C", 0.1667, 0.6667, 0.121], ["C", 0.3333, 0.0, 0.121], ["C", 0.1667, 0.1667, 0.121], ["C", 0.3333, 0.5, 0.121], ["C", 0.5, 0.8333, 0.121], ["C", 0.5, 0.3333, 0.121], ["C", 0.6667, 0.6667, 0.121], ["C", 0.8333, 0.0, 0.121], ["C", 0.6667, 0.1667, 0.121], ["C", 0.8333, 0.5, 0.121], ["C", 0.0, 0.8333, 0.121], ["C", 0.0, 0.3333, 0.121], ["Si", 0.1667, 0.6667, 0.1613], ["Si", 0.3333, 0.0, 0.1613], ["Si", 0.1667, 0.1667, 0.1613], ["Si", 0.3333, 0.5, 0.1613], ["Si", 0.5, 0.8333, 0.1613], ["Si", 0.5, 0.3333, 0.1613], ["Si", 0.6667, 0.6667, 0.1613], ["Si", 0.8333, 0.0, 0.1613], ["Si", 0.6667, 0.1667, 0.1613], ["Si", 0.8333, 0.5, 0.1613], ["Si", 0.0, 0.8333, 0.1613], ["Si", 0.0, 0.3333, 0.1613], ["C", 1.0, 0.5, 0.1746], ["C", 0.1667, 0.8333, 0.1746], ["C", 0.0, 0.0, 0.1746], ["C", 0.1667, 0.3333, 0.1746], ["C", 0.3333, 0.6667, 0.1746], ["C", 0.3333, 0.1667, 0.1746], ["C", 0.5, 0.5, 0.1746], ["C", 0.6667, 0.8333, 0.1746], ["C", 0.5, 1.0, 0.1746], ["C", 0.6667, 0.3333, 0.1746], ["C", 0.8333, 0.6667, 0.1746], ["C", 0.8333, 0.1667, 0.1746], ["Si", 1.0, 0.5, 0.215], ["Si", 0.1667, 0.8333, 0.215], ["Si", 0.0, 0.0, 0.215], ["Si", 0.1667, 0.3333, 0.215], ["Si", 0.3333, 0.6667, 0.215], ["Si", 0.3333, 0.1667, 0.215], ["Si", 0.5, 0.5, 0.215], ["Si", 0.6667, 0.8333, 0.215], ["Si", 0.5, 1.0, 0.215], ["Si", 0.6667, 0.3333, 0.215], ["Si", 0.8333, 0.6667, 0.215], ["Si", 0.8333, 0.1667, 0.215], ["C", 0.1667, 0.6667, 0.2285], ["C", 0.3333, 0.0, 0.2285], ["C", 0.1667, 0.1667, 0.2285], ["C", 0.3333, 0.5, 0.2285], ["C", 0.5, 0.8333, 0.2285], ["C", 0.5, 0.3333, 0.2285], ["C", 0.6667, 0.6667, 0.2285], ["C", 0.8333, 0.0, 0.2285], ["C", 0.6667, 0.1667, 0.2285], ["C", 0.8333, 0.5, 0.2285], ["C", 0.0, 0.8333, 0.2285], ["C", 0.0, 0.3333, 0.2285], ["H", 0.1667, 0.6667, 0.2514], ["H", 0.3333, 0.0, 0.2514], ["H", 0.1667, 0.1667, 0.2514], ["H", 0.3333, 0.5, 0.2514], ["H", 0.5, 0.8333, 0.2514], ["H", 0.5, 0.3333, 0.2514], ["H", 0.6667, 0.6667, 0.2514], ["H", 0.8333, 0.0, 0.2514], ["H", 0.6667, 0.1667, 0.2514], ["H", 0.8333, 0.5, 0.2514], ["H", 0.0, 0.8333, 0.2514], ["H", 0.0, 0.3333, 0.2514], ["O", 0.1688, 0.8575, 0.8233], ["Sr", 0.6894, 0.5997, 0.8648], ["O", 0.818, 0.1542, 0.6206], ["O", 0.1567, 0.5236, 0.9172], ["Sr", 0.0532, 0.9888, 0.799], ["O", 0.8119, 0.12, 0.8586], ["O", 0.6677, 0.3337, 0.9655], ["O", 0.5963, 0.1128, 0.6795], ["O", 0.143, 0.9505, 0.6948], ["O", 0.5598, 0.6838, 0.8262], ["O", 0.6652, 0.0221, 0.9107], ["Sn", 0.0702, 0.8217, 0.7309], ["O", 0.061, 0.3743, 0.776], ["O", 0.5319, 0.2067, 0.9163], ["Sr", 0.5869, 0.1249, 0.871], ["Sn", 0.1133, 0.9029, 0.8655], ["O", 0.8141, 0.6589, 0.6198], ["O", 0.8487, 0.0506, 0.793], ["O", 0.4909, 0.4961, 0.6187], ["Sn", 0.9866, 0.1814, 0.6478], ["O", 0.9826, 0.1579, 0.7253], ["O", 0.3675, 0.3379, 0.9112], ["O", 0.2381, 0.7923, 0.7367], ["Sn", 0.0124, 0.3419, 0.9389], ["O", 0.0008, 0.3382, 0.6709], ["O", 0.3291, 0.1733, 0.6193], ["Sn", 0.6499, 0.0079, 0.6515], ["Sn", 0.401, 0.6759, 0.8514], ["O", 0.6912, 0.5569, 0.917], ["O", 0.5948, 0.4358, 0.7728], ["Sr", 0.3512, 0.4275, 0.7692], ["O", 0.9126, 0.4387, 0.8203], ["Sn", 0.5065, 0.4709, 0.6993], ["Sr", 0.9129, 0.8286, 0.6623], ["O", 0.7419, 0.2223, 0.7503], ["Sn", 0.8557, 0.0277, 0.8911], ["O", 0.1699, 0.8423, 0.9624], ["O", 0.7897, 0.7619, 0.7802], ["Sr", 0.4954, 0.1922, 0.7422], ["Sn", 0.3542, 0.2664, 0.8432], ["O", 0.3374, 0.6617, 0.9653], ["Sr", 0.8106, 0.3252, 0.6988], ["O", 0.8385, 0.1767, 0.965], ["Sn", 0.673, 0.1685, 0.9388], ["O", 0.9289, 0.9585, 0.9267], ["O", 0.2701, 0.5516, 0.7364], ["Sr", 0.3491, 0.0239, 0.6561], ["O", 0.4976, 0.3339, 0.6664], ["O", 0.6483, 0.6264, 0.6678], ["O", 0.3434, 0.2944, 0.7226], ["Sn", 0.7471, 0.7602, 0.9335], ["O", 0.2128, 0.6769, 0.7952], ["O", 0.6567, 0.8318, 0.6205], ["O", 0.1613, 0.1802, 0.6694], ["Sr", 0.6796, 0.3156, 0.8018], ["Sn", 0.1453, 0.1312, 0.7128], ["Sn", 0.0594, 0.6326, 0.8298], ["O", 0.5178, 0.5093, 0.9651], ["O", 0.0602, 0.2412, 0.9043], ["Sn", 0.3276, 0.326, 0.644], ["O", 0.5165, 0.0126, 0.9644], ["O", 0.8437, 0.3341, 0.9186], ["O", 0.4433, 0.0878, 0.7903], ["Sr", 0.1938, 0.0707, 0.9274], ["O", 0.4516, 0.8785, 0.8394], ["O", 0.8684, 0.7627, 0.7208], ["Sn", 0.1297, 0.5792, 0.7572], ["O", 0.003, 0.0046, 0.8578], ["Sr", 0.9751, 0.6231, 0.9265], ["O", 0.3102, 0.0899, 0.8643], ["Sn", 0.7313, 0.601, 0.7477], ["O", 0.1491, 0.3131, 0.9644], ["O", 0.3375, 0.6542, 0.6205], ["O", 0.9997, 0.4903, 0.966], ["Sr", 0.4678, 0.7857, 0.7237], ["Sn", 0.9012, 0.1918, 0.7602], ["O", 0.6547, 0.3296, 0.6192], ["O", 0.9508, 0.6899, 0.8574], ["O", 0.8803, 0.5527, 0.6715], ["Sn", 0.3683, 0.8897, 0.8018], ["O", 0.168, 0.8319, 0.6238], ["Sn", 0.5033, 0.6679, 0.6452], ["O", 0.6638, 0.8294, 0.9634], ["Sr", 0.3667, 0.8091, 0.9285], ["O", 0.555, 0.6155, 0.7314], ["O", 0.1861, 0.5789, 0.8511], ["O", 0.4254, 0.6536, 0.892], ["Sr", 0.1214, 0.5839, 0.655], ["O", 0.1661, 0.329, 0.6199], ["O", 0.6588, 0.4342, 0.7169], ["O", 0.5141, 0.8515, 0.7772], ["Sn", 0.7121, 0.4874, 0.647], ["O", 0.3597, 0.1984, 0.9649], ["O", 0.8242, 0.0096, 0.6682], ["Sr", 0.0308, 0.2942, 0.8364], ["O", 0.7256, 0.8063, 0.8914], ["O", 0.1424, 0.0185, 0.7498], ["Sn", 0.5297, 0.3713, 0.9379], ["O", 0.1664, 0.8505, 0.9015], ["O", 0.3605, 0.4946, 0.6708], ["Sn", 0.6732, 0.8413, 0.7969], ["O", 0.9753, 0.4811, 0.6183], ["O", 0.8443, 0.6914, 0.9641], ["O", 0.5646, 0.349, 0.8436], ["O", 0.9974, 0.0209, 0.6215], ["O", 0.9588, 0.6128, 0.7524], ["O", 0.4975, 0.8154, 0.6704], ["Sn", 0.2678, 0.4408, 0.8997], ["O", 0.2349, 0.2386, 0.809], ["O", 0.5068, 0.9983, 0.6209], ["O", 0.3076, 0.4193, 0.8571]]}, "structure_after_r2scan": {"lattice_angstrom": [[9.228, 5.328, 0.0], [-9.228, 5.328, 0.0], [0.0, 0.0, 46.834]], "sites_fractional": [["Si", 0.993, 0.4958, 0.5853], ["Si", 0.1636, 0.8295, 0.5892], ["Si", 0.9977, 0.0014, 0.5865], ["Si", 0.1639, 0.3306, 0.5839], ["Si", 0.3309, 0.6632, 0.5856], ["Si", 0.3304, 0.1644, 0.5842], ["Si", 0.4967, 0.4968, 0.5827], ["Si", 0.6637, 0.8319, 0.5848], ["Si", 0.4992, 0.9975, 0.5858], ["Si", 0.6647, 0.3322, 0.5845], ["Si", 0.8303, 0.6639, 0.5849], ["Si", 0.8282, 0.1639, 0.5851], ["C", 0.1645, 0.6648, 0.5731], ["C", 0.331, 0.9966, 0.5732], ["C", 0.1641, 0.1647, 0.5714], ["C", 0.3302, 0.4974, 0.5713], ["C", 0.4973, 0.8309, 0.5719], ["C", 0.4973, 0.331, 0.571], ["C", 0.6637, 0.6655, 0.5717], ["C", 0.8303, 0.9981, 0.5721], ["C", 0.6639, 0.1649, 0.5719], ["C", 0.8293, 0.4987, 0.5708], ["C", 0.9987, 0.8333, 0.5737], ["C", 0.9968, 0.3293, 0.572], ["Si", 0.1664, 0.667, 0.5323], ["Si", 0.3326, 0.9986, 0.5322], ["Si", 0.1658, 0.1659, 0.5313], ["Si", 0.3323, 0.4995, 0.531], ["Si", 0.4992, 0.833, 0.5316], ["Si", 0.4997, 0.3328, 0.531], ["Si", 0.6663, 0.6667, 0.5312], ["Si", 0.8328, 0.9995, 0.5316], ["Si", 0.6663, 0.1663, 0.5315], ["Si", 0.8327, 0.4999, 0.5312], ["Si", 0.0004, 0.8335, 0.5324], ["Si", 0.9993, 0.3323, 0.5315], ["C", 0.1667, 0.5, 0.518], ["C", 0.3333, 0.8333, 0.518], ["C", 0.1667, 1.0, 0.518], ["C", 0.3333, 0.3333, 0.518], ["C", 0.5, 0.6667, 0.518], ["C", 0.5, 0.1667, 0.518], ["C", 0.6667, 0.5, 0.518], ["C", 0.8333, 0.8333, 0.518], ["C", 0.6667, 1.0, 0.518], ["C", 0.8333, 0.3333, 0.518], ["C", 0.0, 0.6667, 0.518], ["C", 0.0, 0.1667, 0.518], ["Si", 0.1667, 0.5, 0.4776], ["Si", 0.3333, 0.8333, 0.4776], ["Si", 0.1667, 1.0, 0.4776], ["Si", 0.3333, 0.3333, 0.4776], ["Si", 0.5, 0.6667, 0.4776], ["Si", 0.5, 0.1667, 0.4776], ["Si", 0.6667, 0.5, 0.4776], ["Si", 0.8333, 0.8333, 0.4776], ["Si", 0.6667, 1.0, 0.4776], ["Si", 0.8333, 0.3333, 0.4776], ["Si", 0.0, 0.6667, 0.4776], ["Si", 0.0, 0.1667, 0.4776], ["C", 0.1667, 0.6667, 0.4641], ["C", 0.3333, 0.0, 0.4641], ["C", 0.1667, 0.1667, 0.4641], ["C", 0.3333, 0.5, 0.4641], ["C", 0.5, 0.8333, 0.4641], ["C", 0.5, 0.3333, 0.4641], ["C", 0.6667, 0.6667, 0.4641], ["C", 0.8333, 0.0, 0.4641], ["C", 0.6667, 0.1667, 0.4641], ["C", 0.8333, 0.5, 0.4641], ["C", 0.0, 0.8333, 0.4641], ["C", 0.0, 0.3333, 0.4641], ["Si", 0.1667, 0.6667, 0.4238], ["Si", 0.3333, 0.0, 0.4238], ["Si", 0.1667, 0.1667, 0.4238], ["Si", 0.3333, 0.5, 0.4238], ["Si", 0.5, 0.8333, 0.4238], ["Si", 0.5, 0.3333, 0.4238], ["Si", 0.6667, 0.6667, 0.4238], ["Si", 0.8333, 0.0, 0.4238], ["Si", 0.6667, 0.1667, 0.4238], ["Si", 0.8333, 0.5, 0.4238], ["Si", 0.0, 0.8333, 0.4238], ["Si", 0.0, 0.3333, 0.4238], ["C", 1.0, 0.5, 0.4105], ["C", 0.1667, 0.8333, 0.4105], ["C", 0.0, 0.0, 0.4105], ["C", 0.1667, 0.3333, 0.4105], ["C", 0.3333, 0.6667, 0.4105], ["C", 0.3333, 0.1667, 0.4105], ["C", 0.5, 0.5, 0.4105], ["C", 0.6667, 0.8333, 0.4105], ["C", 0.5, 1.0, 0.4105], ["C", 0.6667, 0.3333, 0.4105], ["C", 0.8333, 0.6667, 0.4105], ["C", 0.8333, 0.1667, 0.4105], ["Si", 1.0, 0.5, 0.3701], ["Si", 0.1667, 0.8333, 0.3701], ["Si", 0.0, 0.0, 0.3701], ["Si", 0.1667, 0.3333, 0.3701], ["Si", 0.3333, 0.6667, 0.3701], ["Si", 0.3333, 0.1667, 0.3701], ["Si", 0.5, 0.5, 0.3701], ["Si", 0.6667, 0.8333, 0.3701], ["Si", 0.5, 1.0, 0.3701], ["Si", 0.6667, 0.3333, 0.3701], ["Si", 0.8333, 0.6667, 0.3701], ["Si", 0.8333, 0.1667, 0.3701], ["C", 0.1667, 0.6667, 0.3566], ["C", 0.3333, 0.0, 0.3566], ["C", 0.1667, 0.1667, 0.3566], ["C", 0.3333, 0.5, 0.3566], ["C", 0.5, 0.8333, 0.3566], ["C", 0.5, 0.3333, 0.3566], ["C", 0.6667, 0.6667, 0.3566], ["C", 0.8333, 0.0, 0.3566], ["C", 0.6667, 0.1667, 0.3566], ["C", 0.8333, 0.5, 0.3566], ["C", 0.0, 0.8333, 0.3566], ["C", 0.0, 0.3333, 0.3566], ["H", 0.1667, 0.6667, 0.3338], ["H", 0.3333, 0.0, 0.3338], ["H", 0.1667, 0.1667, 0.3338], ["H", 0.3333, 0.5, 0.3338], ["H", 0.5, 0.8333, 0.3338], ["H", 0.5, 0.3333, 0.3338], ["H", 0.6667, 0.6667, 0.3338], ["H", 0.8333, 0.0, 0.3338], ["H", 0.6667, 0.1667, 0.3338], ["H", 0.8333, 0.5, 0.3338], ["H", 0.0, 0.8333, 0.3338], ["H", 0.0, 0.3333, 0.3338], ["Si", 0.0035, 0.5019, 0.0003], ["Si", 0.1717, 0.8355, 0.9973], ["Si", 0.0021, 0.0006, 0.0071], ["Si", 0.1666, 0.3336, 0.9989], ["Si", 0.3338, 0.6655, 0.9987], ["Si", 0.3438, 0.1725, 0.9994], ["Si", 0.5028, 0.5019, 0.9996], ["Si", 0.6631, 0.8295, 0.9985], ["Si", 0.5038, 0.0017, 0.9994], ["Si", 0.6699, 0.3364, 0.0008], ["Si", 0.8336, 0.6709, 0.999], ["Si", 0.8369, 0.1711, 0.0005], ["C", 0.1685, 0.6693, 0.0131], ["C", 0.3366, 0.0022, 0.0124], ["C", 0.1711, 0.1681, 0.0126], ["C", 0.3339, 0.4979, 0.0128], ["C", 0.5019, 0.8346, 0.0129], ["C", 0.5046, 0.3372, 0.0141], ["C", 0.6681, 0.6687, 0.0133], ["C", 0.8332, 0.0001, 0.0124], ["C", 0.67, 0.1688, 0.0135], ["C", 0.8362, 0.5047, 0.0128], ["C", 0.003, 0.8341, 0.013], ["C", 0.0026, 0.3343, 0.0138], ["Si", 0.1675, 0.6676, 0.0531], ["Si", 0.3341, 0.9998, 0.0529], ["Si", 0.1682, 0.1674, 0.0541], ["Si", 0.3331, 0.4996, 0.0531], ["Si", 0.4998, 0.8329, 0.0531], ["Si", 0.501, 0.334, 0.0538], ["Si", 0.6662, 0.6665, 0.0534], ["Si", 0.8322, 0.9995, 0.0541], ["Si", 0.667, 0.1672, 0.0537], ["Si", 0.8335, 0.5011, 0.0533], ["Si", 0.0007, 0.8326, 0.0541], ["Si", 0.0008, 0.3342, 0.0537], ["C", 0.1667, 0.5, 0.0671], ["C", 0.3333, 0.8333, 0.0671], ["C", 0.1667, 1.0, 0.0671], ["C", 0.3333, 0.3333, 0.0671], ["C", 0.5, 0.6667, 0.0671], ["C", 0.5, 0.1667, 0.0671], ["C", 0.6667, 0.5, 0.0671], ["C", 0.8333, 0.8333, 0.0671], ["C", 0.6667, 1.0, 0.0671], ["C", 0.8333, 0.3333, 0.0671], ["C", 0.0, 0.6667, 0.0671], ["C", 0.0, 0.1667, 0.0671], ["Si", 0.1667, 0.5, 0.1075], ["Si", 0.3333, 0.8333, 0.1075], ["Si", 0.1667, 1.0, 0.1075], ["Si", 0.3333, 0.3333, 0.1075], ["Si", 0.5, 0.6667, 0.1075], ["Si", 0.5, 0.1667, 0.1075], ["Si", 0.6667, 0.5, 0.1075], ["Si", 0.8333, 0.8333, 0.1075], ["Si", 0.6667, 1.0, 0.1075], ["Si", 0.8333, 0.3333, 0.1075], ["Si", 0.0, 0.6667, 0.1075], ["Si", 0.0, 0.1667, 0.1075], ["C", 0.1667, 0.6667, 0.121], ["C", 0.3333, 0.0, 0.121], ["C", 0.1667, 0.1667, 0.121], ["C", 0.3333, 0.5, 0.121], ["C", 0.5, 0.8333, 0.121], ["C", 0.5, 0.3333, 0.121], ["C", 0.6667, 0.6667, 0.121], ["C", 0.8333, 0.0, 0.121], ["C", 0.6667, 0.1667, 0.121], ["C", 0.8333, 0.5, 0.121], ["C", 0.0, 0.8333, 0.121], ["C", 0.0, 0.3333, 0.121], ["Si", 0.1667, 0.6667, 0.1613], ["Si", 0.3333, 0.0, 0.1613], ["Si", 0.1667, 0.1667, 0.1613], ["Si", 0.3333, 0.5, 0.1613], ["Si", 0.5, 0.8333, 0.1613], ["Si", 0.5, 0.3333, 0.1613], ["Si", 0.6667, 0.6667, 0.1613], ["Si", 0.8333, 0.0, 0.1613], ["Si", 0.6667, 0.1667, 0.1613], ["Si", 0.8333, 0.5, 0.1613], ["Si", 0.0, 0.8333, 0.1613], ["Si", 0.0, 0.3333, 0.1613], ["C", 1.0, 0.5, 0.1746], ["C", 0.1667, 0.8333, 0.1746], ["C", 0.0, 0.0, 0.1746], ["C", 0.1667, 0.3333, 0.1746], ["C", 0.3333, 0.6667, 0.1746], ["C", 0.3333, 0.1667, 0.1746], ["C", 0.5, 0.5, 0.1746], ["C", 0.6667, 0.8333, 0.1746], ["C", 0.5, 1.0, 0.1746], ["C", 0.6667, 0.3333, 0.1746], ["C", 0.8333, 0.6667, 0.1746], ["C", 0.8333, 0.1667, 0.1746], ["Si", 1.0, 0.5, 0.215], ["Si", 0.1667, 0.8333, 0.215], ["Si", 0.0, 0.0, 0.215], ["Si", 0.1667, 0.3333, 0.215], ["Si", 0.3333, 0.6667, 0.215], ["Si", 0.3333, 0.1667, 0.215], ["Si", 0.5, 0.5, 0.215], ["Si", 0.6667, 0.8333, 0.215], ["Si", 0.5, 1.0, 0.215], ["Si", 0.6667, 0.3333, 0.215], ["Si", 0.8333, 0.6667, 0.215], ["Si", 0.8333, 0.1667, 0.215], ["C", 0.1667, 0.6667, 0.2285], ["C", 0.3333, 0.0, 0.2285], ["C", 0.1667, 0.1667, 0.2285], ["C", 0.3333, 0.5, 0.2285], ["C", 0.5, 0.8333, 0.2285], ["C", 0.5, 0.3333, 0.2285], ["C", 0.6667, 0.6667, 0.2285], ["C", 0.8333, 0.0, 0.2285], ["C", 0.6667, 0.1667, 0.2285], ["C", 0.8333, 0.5, 0.2285], ["C", 0.0, 0.8333, 0.2285], ["C", 0.0, 0.3333, 0.2285], ["H", 0.1667, 0.6667, 0.2514], ["H", 0.3333, 0.0, 0.2514], ["H", 0.1667, 0.1667, 0.2514], ["H", 0.3333, 0.5, 0.2514], ["H", 0.5, 0.8333, 0.2514], ["H", 0.5, 0.3333, 0.2514], ["H", 0.6667, 0.6667, 0.2514], ["H", 0.8333, 0.0, 0.2514], ["H", 0.6667, 0.1667, 0.2514], ["H", 0.8333, 0.5, 0.2514], ["H", 0.0, 0.8333, 0.2514], ["H", 0.0, 0.3333, 0.2514], ["O", 0.1719, 0.8491, 0.8232], ["Sr", 0.7001, 0.5917, 0.8654], ["O", 0.8186, 0.1528, 0.6208], ["O", 0.1542, 0.519, 0.9171], ["Sr", 0.0573, 0.985, 0.8002], ["O", 0.8084, 0.1049, 0.858], ["O", 0.6667, 0.3306, 0.9654], ["O", 0.5966, 0.1033, 0.6796], ["O", 0.1455, 0.9433, 0.6958], ["O", 0.5731, 0.6865, 0.8282], ["O", 0.6653, 0.0191, 0.9109], ["Sn", 0.0729, 0.8179, 0.7321], ["O", 0.0607, 0.3673, 0.7766], ["O", 0.5324, 0.2029, 0.9163], ["Sr", 0.5897, 0.1248, 0.8711], ["Sn", 0.1213, 0.9021, 0.866], ["O", 0.8165, 0.6585, 0.6197], ["O", 0.8495, 0.0424, 0.7928], ["O", 0.4912, 0.4927, 0.6189], ["Sn", 0.988, 0.1785, 0.6471], ["O", 0.9845, 0.1492, 0.726], ["O", 0.363, 0.3302, 0.9121], ["O", 0.2417, 0.7916, 0.74], ["Sn", 0.0103, 0.3399, 0.9393], ["O", 0.0057, 0.3352, 0.6709], ["O", 0.3285, 0.1702, 0.6193], ["Sn", 0.6507, 0.0009, 0.6507], ["Sn", 0.4115, 0.6732, 0.8532], ["O", 0.6881, 0.5495, 0.9174], ["O", 0.5964, 0.4299, 0.7734], ["Sr", 0.3519, 0.4217, 0.7688], ["O", 0.9168, 0.4324, 0.8226], ["Sn", 0.511, 0.466, 0.6988], ["Sr", 0.9189, 0.8289, 0.6607], ["O", 0.7453, 0.2165, 0.7506], ["Sn", 0.8464, 0.0143, 0.8915], ["O", 0.167, 0.8403, 0.9629], ["O", 0.7899, 0.7533, 0.7813], ["Sr", 0.4964, 0.1833, 0.7419], ["Sn", 0.3627, 0.2666, 0.8429], ["O", 0.3339, 0.6596, 0.9652], ["Sr", 0.8108, 0.3164, 0.6979], ["O", 0.8382, 0.1748, 0.965], ["Sn", 0.6728, 0.1659, 0.9393], ["O", 0.9199, 0.947, 0.9263], ["O", 0.2673, 0.5459, 0.7367], ["Sr", 0.3516, 0.0221, 0.6553], ["O", 0.4979, 0.3277, 0.6666], ["O", 0.6513, 0.6218, 0.6676], ["O", 0.3454, 0.2887, 0.7228], ["Sn", 0.7365, 0.7491, 0.9342], ["O", 0.2177, 0.6655, 0.7965], ["O", 0.6575, 0.8299, 0.6208], ["O", 0.1621, 0.1739, 0.6696], ["Sr", 0.6882, 0.3114, 0.8012], ["Sn", 0.1483, 0.1263, 0.7126], ["Sn", 0.0668, 0.626, 0.8314], ["O", 0.5192, 0.5083, 0.9649], ["O", 0.0577, 0.2374, 0.9038], ["Sn", 0.3291, 0.3221, 0.6439], ["O", 0.5161, 0.011, 0.9645], ["O", 0.8424, 0.3302, 0.9183], ["O", 0.4509, 0.0788, 0.7903], ["Sr", 0.1817, 0.0653, 0.9305], ["O", 0.4541, 0.8712, 0.8399], ["O", 0.8708, 0.7562, 0.7222], ["Sn", 0.1309, 0.5743, 0.7586], ["O", 0.0038, 0.9938, 0.8573], ["Sr", 0.9772, 0.6266, 0.9278], ["O", 0.3174, 0.0855, 0.8619], ["Sn", 0.7318, 0.5937, 0.7481], ["O", 0.1466, 0.3084, 0.9642], ["O", 0.3387, 0.6519, 0.6207], ["O", 0.9986, 0.4884, 0.9659], ["Sr", 0.4674, 0.7777, 0.7231], ["Sn", 0.9038, 0.1855, 0.7604], ["O", 0.6535, 0.3257, 0.6193], ["O", 0.9637, 0.6851, 0.8598], ["O", 0.8797, 0.5461, 0.6721], ["Sn", 0.3701, 0.8803, 0.802], ["O", 0.1662, 0.83, 0.624], ["Sn", 0.5044, 0.6626, 0.6448], ["O", 0.6607, 0.8272, 0.9636], ["Sr", 0.3667, 0.8115, 0.9295], ["O", 0.5551, 0.6073, 0.7315], ["O", 0.1959, 0.5735, 0.8518], ["O", 0.4224, 0.6505, 0.8941], ["Sr", 0.1234, 0.5819, 0.6542], ["O", 0.1673, 0.3271, 0.6203], ["O", 0.6599, 0.4272, 0.7177], ["O", 0.5163, 0.8398, 0.7779], ["Sn", 0.718, 0.4864, 0.646], ["O", 0.3599, 0.1966, 0.9652], ["O", 0.8269, 0.0081, 0.6683], ["Sr", 0.034, 0.2866, 0.839], ["O", 0.7158, 0.7937, 0.8915], ["O", 0.143, 0.0151, 0.7503], ["Sn", 0.5262, 0.3641, 0.9386], ["O", 0.1731, 0.858, 0.9027], ["O", 0.3634, 0.4898, 0.6711], ["Sn", 0.677, 0.8354, 0.7975], ["O", 0.9706, 0.4806, 0.6186], ["O", 0.8423, 0.6898, 0.9642], ["O", 0.5719, 0.3443, 0.8432], ["O", 0.998, 0.0191, 0.6214], ["O", 0.9616, 0.6084, 0.7543], ["O", 0.5018, 0.8091, 0.6706], ["Sn", 0.2667, 0.4359, 0.9007], ["O", 0.2382, 0.2379, 0.8096], ["O", 0.5069, 0.9948, 0.6209], ["O", 0.3214, 0.4202, 0.8581]]}, "definitions": "The barrier for holes is the channel's valence edge less the insulator's, and that for electrons is the insulator's conduction edge less the channel's. By our own rule, the glass's valence edge passes over one filled level for every 20 anions, which in oxides usually puts it 0.2 to 0.7 eV under the highest, and with nitrogen can put it further. Its conduction edge passes over up to as many empty levels that are spread over fewer than ten atoms.", "run_times": ["r²SCAN and HSE06 on the channel's crystal (8 atoms): 8 s on 16 vCPUs (Intel Xeon).", "melt, quench and vibrations of the glass with PET-MAD, 6 runs (104 atoms): 1,438 to 1,972 s each on 4 vCPUs (AMD EPYC).", "r²SCAN relaxation of the glass in the DFT code, 6 runs (104 atoms): 246 to 661 s each on 16 vCPUs (Intel Xeon).", "levels of the glass in the DFT code, once with HSE06 and twice with dielectric-dependent PBE0, 6 runs (104 atoms): 489 to 994 s each on 16 vCPUs (Intel Xeon).", "melt and quench of the insulator on the channel with PET-MAD, 10 runs (279 atoms): 1,018 to 1,504 s each on 16 vCPUs (AMD EPYC).", "r²SCAN relaxation of the stack in the DFT code, 10 runs (375 atoms): 306 to 969 s each on 16 vCPUs (Intel Xeon)."]}